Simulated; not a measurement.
{"formula": "Rb2Na4P6O18·6H2O", "space_group": "P-1", "property": "elastic stiffness", "method": {"name": "r²SCAN, from the stresses under strains of about 1% with the atoms relaxed, at 0 K", "program": "dft", "known_error": "In our tests of r²SCAN on semiconductors and insulators without moments, the bulk modulus was typically 6% from the measured one (167 crystals), and the shear modulus 4%, mostly too high (57)."}, "notes": ["The constants are the independent ones, in Voigt's notation, with x along a and y in the plane of a and b.", "The first three moduli are a polycrystal's, as Hill's means of Reuss's and Voigt's bounds, and they give the sound speeds and the Debye temperature. The hydrostatic bulk modulus is a single crystal's, in the limit of zero pressure. The minimum conductivity is Cahill's estimate of what vibrations alone would carry in the same solid fully disordered, at high temperature, and isn't the crystal's.", "An elastically stable crystal can still have unstable vibrations.", "The remaining notes are on the crystal's structure and ground state.", "The gap in r²SCAN is typically 20 to 30% too narrow, by our tests."], "structure": {"cell": {"a": 7.542, "b": 8.612, "c": 9.719, "alpha": 66.01, "beta": 85.41, "gamma": 78.2}, "sites": [["Rb", "2i", 0.2523, 0.1475, 0.3828], ["Na", "2i", 0.1451, 0.471, 0.8582], ["Na", "2i", 0.4668, 0.2266, 0.7102], ["H", "2i", 0.1122, 0.3798, 0.6033], ["H", "2i", 0.1699, 0.5594, 0.5364], ["H", "2i", 0.2907, 0.0998, 0.0319], ["H", "2i", 0.3273, 0.7449, 0.5848], ["H", "2i", 0.4387, 0.2085, -0.0049], ["H", "2i", 0.5003, 0.3908, 0.3869], ["P", "2i", 0.0767, 0.8619, 0.2397], ["P", "2i", 0.2432, 0.8725, 0.7989], ["P", "2i", 0.2596, 0.6145, 0.1172], ["O", "2i", 0.022, 0.7701, 0.3993], ["O", "2i", 0.0853, 0.7344, 0.1543], ["O", "2i", 0.09, 0.9952, 0.8535], ["O", "2i", 0.1565, 0.7735, 0.7368], ["O", "2i", 0.1839, 0.4813, 0.0926], ["O", "2i", 0.1943, 0.4458, 0.6189], ["O", "2i", 0.2427, 0.9389, 0.2088], ["O", "2i", 0.334, 0.7456, 0.9614], ["O", "2i", 0.3363, 0.1945, 0.9503], ["O", "2i", 0.3821, 0.972, 0.7096], ["O", "2i", 0.406, 0.5659, 0.2289], ["O", "2i", 0.4381, 0.7162, 0.5347]], "relaxed_in": "r²SCAN", "starting_structure": "a calculated one from the Materials Project"}, "values": {"bulk_modulus_GPa": 26.7, "shear_modulus_GPa": 13.7, "young_modulus_GPa": 35.2, "poisson_ratio": 0.28, "elastically_stable": true, "elastic_constants_GPa": {"C11": 43.7, "C12": 19.6, "C13": 18.4, "C22": 33.6, "C23": 18.9, "C33": 56.7, "C44": 17.8, "C55": 15.0, "C66": 16.6, "C14": -6.0, "C15": -1.7, "C16": 6.9, "C24": 2.4, "C25": -3.1, "C26": -0.1, "C34": -1.8, "C35": -2.8, "C36": -4.7, "C45": -1.6, "C46": -0.8, "C56": -0.2}, "density_g_per_cm3": 2.49, "hydrostatic_bulk_modulus_GPa": 25.8, "bulk_modulus_bounds_GPa": [25.8, 27.5], "shear_modulus_bounds_GPa": [12.5, 15.0], "universal_anisotropy_index": 1.1, "bulk_over_shear_modulus": 1.94, "young_moduli_along_x_y_z_GPa": [25.1, 20.7, 41.6], "linear_compressibilities_along_x_y_z_per_TPa": [12.4, 18.7, 7.6], "longitudinal_sound_speed_km_per_s": 4.26, "transverse_sound_speed_km_per_s": 2.35, "mean_sound_speed_km_per_s": 2.62, "debye_temperature_K": 343, "minimum_lattice_thermal_conductivity_W_per_m_K": 0.96}, "ground_state": {"method": "r²SCAN", "program": "dft", "energy_above_hull_meV_per_atom": 34, "magnetic_order": "none"}, "run_times": {"this_property": ["r²SCAN relaxation in a fixed cell for the elastic constants, 13 runs (48 atoms, 36 k-points): from 40 s to 73 s (both of those: 10 steps) on 16 vCPUs (AMD EPYC), summing to 13 min."]}}